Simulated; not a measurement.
{"formula": "ZrTe2Br5", "space_group": "C2/m", "property": "orbital make-up of the electronic states", "method": {"name": "r²SCAN+rVV10, with Löwdin's projections of the states", "program": "our DFT code", "known_error": "In our tests on 61 crystals, our DFT code and VASP agreed within 0.05 eV on a centre and 1 point on a share nine times in ten, but another choice of orbitals often changes a share by 10 to 60% of itself, and typically moves a centre by 0.1 eV, or by 0.3 for an early metal's d and 0.7 for a metal's p."}, "notes": ["Our DFT code projects the states on free atoms' orbitals, made orthogonal by Löwdin's method, and our own script averages over energy, so counts and shares are approximate.", "A shell's centre is the mean energy of the middle 80% of its filled states, over all its element's atoms, and its marks are the means around their 10% and 90% points. Its count includes its share of the bonds, so a formally empty shell has one too.", "Energies are from the valence-band top, and states are counted down to −17 eV. A shell may have gaps between its marks, so its centre is a mean and needn't be a level. Weight in a distant band can pull a mark far out, and the centre too.", "The shares of the highest filled and the lowest empty state are means over any states that are degenerate with them. Those within 0.3 eV can differ, since a flatter band nearby can outweigh that state.", "The rest of the states lies in shells that aren't named, such as most elements' outer s, or in no orbital, as between the atoms. Most metals' empty p shells aren't projected on, so their neighbours' counts and shares take in part of that weight.", "These states are calculated without spin–orbit coupling, which would split Br 4p and Te 5p."], "caution": "The crystal's structure or ground state is in some doubt; see the notes after the results.", "structure": {"cell": {"a": 13.268, "b": 11.34, "c": 9.547, "beta": 130.52}, "sites": [["Zr", "4g", 0, 0.1857, 0], ["Te", "4h", 0, 0.3335, 0.5], ["Te", "4i", 0.4337, 0, 0.6316], ["Br", "4i", 0.1652, 0, 0.0809], ["Br", "8j", 0.091, 0.164, 0.3385], ["Br", "8j", 0.1807, 0.3313, 0.0997]], "relaxed_in": "r²SCAN+rVV10", "starting_structure": "a calculated one from the Materials Project"}, "values": {"filled_shells": {"Zr 4d": {"electrons_per_atom": 2.5, "centre_eV": null, "lower_mark_eV": null, "upper_mark_eV": -1.5}, "Te 5s": {"electrons_per_atom": 1.9, "centre_eV": -10.53, "lower_mark_eV": -13.1, "upper_mark_eV": -5.9}, "Te 5p": {"electrons_per_atom": 3.7, "centre_eV": -2.28, "lower_mark_eV": null, "upper_mark_eV": -0.3}, "Br 4p": {"electrons_per_atom": 5.4, "centre_eV": -1.88, "lower_mark_eV": -3.4, "upper_mark_eV": -0.6}}, "shares_within_0.3_eV_of_the_valence_band_top_percent": {"Te 5p": 65, "Br 4p": 33, "Zr 4d": 1, "the rest": 1}, "shares_within_0.3_eV_of_the_conduction_band_bottom_percent": {"Te 5p": 92, "Br 4p": 6, "Zr 4d": 1, "the rest": 1}, "shares_of_the_highest_filled_state_percent": {"Te 5p": 68, "Br 4p": 29, "Zr 4d": 2, "the rest": 1}, "shares_of_the_lowest_empty_state_percent": {"Te 5p": 98, "Br 4p": 1, "the rest": 1}}, "ground_state": {"method": "r²SCAN+rVV10", "program": "our DFT code", "energy_above_hull_meV_per_atom": 3, "magnetic_order": "none"}, "notes_on_the_results": {"notes": ["Part of Zr 4d lies far down, among the s bands, which pull its lower mark down to −10.0 eV, and can pull its centre too, which comes out at −2.97 eV, so neither is given as a value.", "Part of Te 5p lies far down, among the s bands, which pull its lower mark down to −6.1 eV, so that isn't given as a value.", "The remaining notes are on the crystal's structure and ground state.", "In our tests on crystals of molecules, so narrow a gap in r²SCAN+rVV10 was typically 25 to 40% narrower than HSE06's."]}, "run_times": {"this_property": ["Our DFT code, r²SCAN+rVV10 single point with density of states (16 atoms, 4×4×4 k-mesh, 8×8×8 k-mesh for the density of states): 59 s on 16 vCPUs (AMD EPYC)."]}}